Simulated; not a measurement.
{"formula": "Cs2VOF4·H2O", "space_group": "C2/c", "property": "Bader charges", "method": {"name": "r²SCAN+U (U = 1 eV on V), with Bader's analysis of the density", "program": "our DFT code", "known_error": "In our tests on over 100 crystals, our DFT code's and VASP's mean charges of an element differed by 0.01 e in the median, and by about 0.3 e at most, in perchlorates, where our DFT code's match a calculation with all the electrons."}, "notes": ["Sites are numbered by element in the order of the structure's list, and are given only where an element's atoms differ by 0.05 e or more.", "A Bader charge is not an oxidation state: in a salt it's usually smaller, and in an alloy it also counts how the atoms share the space.", "Our own script averages the atoms' charges, and gives any maximum of the density on a bond between two like atoms of a non-metal or metalloid to those atoms.", "The remaining notes are on the crystal's structure and ground state.", "In our tests on five chlorides and bromides, the gap in r²SCAN with a U was up to 1.5 eV too narrow. We have tested no fluoride, whose gap may be several eV too narrow.", "r²SCAN+U can choose the wrong magnetic order, or give one to a crystal that really has none.", "A U can give moments to a compound with one d electron that really has none, as it does the metal SrVO₃, and VO₂, whose ions really pair."], "caution": "The crystal's structure or ground state is in some doubt; see the notes after the results.", "values": {"mean_charges_e": {"Cs": 0.92, "V": 2.24, "O": -1.12, "H": 0.64, "F": -0.78}, "charges_of_unlike_sites_e": {"O1": -0.95, "O2": -1.29}, "mean_basin_volumes_Å3": {"Cs": 34.2, "V": 7.1, "O": 16.9, "H": 1.5, "F": 15.3}}, "structure": {"cell": {"a": 6.448, "b": 15.465, "c": 6.972, "beta": 92.77}, "sites": [["Cs", "4e", 0, 0.0499, 0.25], ["Cs", "4e", 0, 0.7527, 0.25], ["V", "4e", 0, 0.3695, 0.25], ["O", "4e", 0, 0.2646, 0.25], ["O", "4e", 0, 0.5157, 0.25], ["H", "8f", 0.0448, 0.4483, 0.8595], ["F", "8f", 0.1733, 0.3881, 0.0325], ["F", "8f", 0.2621, 0.1087, 0.5817]], "relaxed_in": "r²SCAN+U (U = 1 eV on V)", "starting_structure": "a calculated one from the Materials Project"}, "ground_state": {"method": "r²SCAN+U", "program": "our DFT code", "energy_above_hull_meV_per_atom": 1, "magnetic_order": "ferromagnetic", "kind_of_order_is_decided_in_this_method": false}, "notes_on_the_results": {"notes": ["The remaining notes are on the crystal's structure and ground state.", "The magnetic order is undecided, since the lowest states are too close to rank with confidence.", "The gap depends on the order: in r²SCAN+U and on the same k-points, another state, with opposed spins and no net moment, has a gap that is 0.07 eV wider."]}, "run_times": {"this_property": ["Our DFT code, r²SCAN+U single point with Bader charges (22 atoms, 108 k-points, spin-polarised): 32 s on 16 vCPUs (AMD EPYC)."]}}